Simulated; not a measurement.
{"formula": "Pt9Sn2Bi", "space_group": "P4/mmm", "property": "plasma frequency and Fermi velocity", "method": {"name": "r²SCAN", "program": "The DFT code and BoltzTraP2 26.3.1", "known_error": "In our tests on 28 metals, its plasma frequencies missed the measured ones by 13% in the median and were mostly too high, most of all in the magnets Fe and FeSn, at 1.7 and 2.6 times the measured."}, "notes": ["BoltzTraP2 interpolated the bands from 112 irreducible k-points. The sums over the Fermi surface are at 300 K, without spin–orbit coupling. The plasma frequency is Drude's, unscreened. All electrons are taken to have one mean free path λ, which isn't calculated. Correlations that make electrons heavier are left out."], "structure": {"cell": {"a": 4.068, "c": 12.156}, "sites": [["Pt", "1a", 0, 0, 0], ["Pt", "2e", 0, 0.5, 0.5], ["Pt", "2g", 0, 0, 0.3361], ["Pt", "4i", 0, 0.5, 0.1756], ["Sn", "2h", 0.5, 0.5, 0.3377], ["Bi", "1c", 0.5, 0.5, 0]], "relaxed_in": "r²SCAN", "starting_structure": "a calculated one from the Alexandria database"}, "values": {"plasma_frequency_eV": 2.56, "rms_fermi_velocity_1e5_m_per_s": 3.86, "resistivity_times_mean_free_path_1e-16_ohm_m2": 30.5, "lowest_plasma_frequency_eV": 1.93, "highest_plasma_frequency_eV": 2.83, "resistivity_times_mean_free_path_along_best_axis_1e-16_ohm_m2": 25.2, "resistivity_times_mean_free_path_along_worst_axis_1e-16_ohm_m2": 52.9}, "ground_state": {"method": "r²SCAN", "program": "dft", "energy_above_hull_meV_per_atom": 66, "magnetic_order": "none"}, "notes_on_the_results": {"notes": ["The plasma frequency is 2.83 eV in the ab plane and 1.93 along c, with a root mean square of 2.56. On their own k-mesh, these sums have 0.28 states per eV and atom at the Fermi level.", "The resistivity times λ is 25.2 × 10⁻¹⁶ Ω m² in the ab plane and 52.9 along c, with a harmonic mean of 30.5.", "The remaining notes are on the crystal's structure and ground state.", "Spin–orbit coupling takes the ground state's density of states at the Fermi level from 0.30 to 0.37 per eV per atom."]}, "run_times": {"this_property": ["r²SCAN single point with band energies (12 atoms, 256 k-points, bands at 50 k-points): 29 s on 4 vCPUs (Intel Xeon).", "r²SCAN single point with band energies, 2 runs (12 atoms, 256 k-points): 11 s (bands at 112 k-points) and 15 s (bands at 320 k-points) on 16 vCPUs.", "BoltzTraP2, band interpolation and Boltzmann transport, 2 runs (12 atoms): 4 s (8 bands, 50 irreducible k-points) and 5 s (10 bands, 112 irreducible k-points) on 4 vCPUs (AMD EPYC).", "Together these used 9.5 vCPU-minutes."]}}